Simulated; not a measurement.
{"formula": "C4H14F4N2Si", "space_group": "P2_1/c", "property": "spin–orbit splittings at the band edges", "method": {"name": "r²SCAN with spin–orbit coupling", "program": "dft", "known_error": "In our tests on 11 semiconductors with no atom heavier than tellurium, r²SCAN's split-off energies were typically 5% under the measured ones (in Carrier and Wei, arXiv:cond-mat/0403409), while its gaps are usually too narrow, and its spin splittings have had only one test against measurement (Sakano et al., arXiv:1205.3005)."}, "notes": ["The bands, and so the gap, were made self-consistent with spin–orbit coupling, with no atom moved.", "The crystal has an inversion, which with time reversal keeps every level twofold, so no band's spins are split.", "The remaining notes are on the crystal's structure and ground state.", "In a crystal of molecules, the gap in r²SCAN+rVV10 was typically 35 to 45% narrower than by G₀W₀ in our tests."], "structure": {"cell": {"a": 8.41, "b": 6.684, "c": 7.09, "beta": 100.56}, "sites": [["N", "4e", 0.1313, 0.0386, 0.8097], ["H", "4e", 0.0672, 0.514, 0.1832], ["H", "4e", 0.1418, 0.1889, 0.7873], ["H", "4e", 0.279, 0.7142, 0.3288], ["H", "4e", 0.3111, 0.5256, 0.0341], ["H", "4e", 0.3608, -0.0113, 0.9746], ["H", "4e", 0.3926, 0.1805, 0.6755], ["H", "4e", 0.5009, 0.5467, 0.1893], ["Si", "2a", 0, 0, 0], ["C", "4e", 0.2949, 0.5525, 0.3329], ["C", "4e", 0.38, 0.0178, 0.6739], ["F", "4e", 0.0474, 0.745, 0.5121], ["F", "4e", 0.1595, 0.0491, 0.1762]], "relaxed_in": "r²SCAN+rVV10", "starting_structure": "a measured one from the Crystallography Open Database"}, "values": {"r²SCAN_gap_without_the_coupling_eV": 7.78, "r²SCAN_gap_with_the_coupling_eV": 7.78, "valence_top_at": "Γ", "conduction_bottom_at": "Γ", "valence_spin_splitting_meV": 0, "valence_spin_splitting_coefficient_α_eV_Å": 0, "conduction_spin_splitting_meV": 0, "conduction_spin_splitting_coefficient_α_eV_Å": 0}, "ground_state": {"method": "r²SCAN+rVV10", "program": "dft", "energy_above_hull_meV_per_atom": 49, "magnetic_order": "none"}, "notes_on_the_results": {"notes": ["Without the coupling, neither edge is a threefold level that lies clear of the other bands, so no split-off energy is given.", "The remaining notes are on the crystal's structure and ground state.", "Its volume ends 7% smaller than in the measured structure from which it began. The calculation leaves out thermal and zero-point expansion."]}, "run_times": {"this_property": ["r²SCAN single point (50 atoms, 24 k-points): 10 s on 4 vCPUs (AMD EPYC).", "r²SCAN single point (50 atoms, 120 k-points): 12 s on 16 vCPUs (AMD EPYC).", "r²SCAN single point with band energies, 2 runs (50 atoms, 24 k-points): 5 s (bands at 5 k-points) and 14 s (bands at 80 k-points) on 16 vCPUs (AMD EPYC).", "r²SCAN+SOC single point with band energies (50 atoms, 24 k-points, with a search for the band edges over many further k-points): 20 s on 16 vCPUs (AMD EPYC).", "Together these used 14 vCPU-minutes."]}}